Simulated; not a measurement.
{"formula": "Rb2CdNp3O12", "space_group": "C2/c", "property": "magnetic ground state among collinear orders", "method": {"name": "r²SCAN", "program": "dft", "known_error": "On compounds of Ce, Yb and the actinides in our tests, it told rightly whether a magnet has a net moment or is an antiferromagnet in 29 of 41, and gave moments to 30 of 43 that have no magnetic order."}, "notes": ["The moments are spins alone, and a site's is that within a sphere whose radius is about 0.4 of its atom's shortest bond.", "A label such as Np1 counts that element's sites, in the structure's order.", "The values with spin–orbit coupling rest on a further run, with no atom moved and the spins started along c. All the others leave it out. A small change in an actinide's spin doesn't show that the coupling matters little.", "A partly filled 5f shell has several states in r²SCAN, and a calculation can end in one that is up to 0.1 eV per atom above the lowest, with another gap and another ranking of the magnetic orders. An order of the 5f electrons can distort a crystal far more here than it really does: in our tests it strained a cubic one by 3.5%.", "The moments on neptunium are the spins alone, without the orbital moment, which opposes the spin and is usually as large or larger. The real moments on neptunium, and their order, may be quite different, or they may vanish.", "r²SCAN puts the filled 5f levels of neptunium too high and the empty ones too low, so the real gap may be much wider than r²SCAN's, as it was by 1.5 to 2 eV in our tests of three dioxides.", "The ground state's band edges weren't searched for again with spin–orbit coupling, so its gap with that may be too wide. The ground state's two gaps alone don't show whether spin–orbit coupling has inverted the bands.", "With spin–orbit coupling a gap in r²SCAN is usually too narrow, unless the bands are inverted, so it needn't be nearer the real one than the gap without."], "caution": "Some of these results are doubtful; see the notes after them.", "structure": {"cell": {"a": 12.883, "b": 7.971, "c": 13.826, "beta": 110.21}, "sites": [["Rb", "8f", 0.1836, 0.1815, 0.3133], ["Cd", "4c", 0.25, 0.25, 0], ["Np", "4a", 0, 0, 0], ["Np", "4b", 0, 0.5, 0], ["Np", "4e", 0, 0.7573, 0.25], ["O", "8f", 0.0238, 0.0494, 0.658], ["O", "8f", 0.0249, 0.2629, 0.4625], ["O", "8f", 0.0253, 0.4265, 0.6553], ["O", "8f", 0.1512, 0.0391, 0.0347], ["O", "8f", 0.1518, 0.2395, 0.8265], ["O", "8f", 0.152, 0.4585, 0.0377]], "relaxed_in": "r²SCAN", "starting_structure": "a calculated one from the Alexandria database"}, "values": {"magnetic_order": "ferromagnetic", "kind_of_order_is_decided_in_this_method": false, "net_moment_μB_per_formula_unit": 1.0, "magnetisation_T": 0.035, "site_moments_μB": {"Np1": 0.88, "O4": -0.04}, "with_spin_orbit": {"sizes_of_spin_moments_μB": {"Np": {"from": 0.0, "to": 0.8}}, "net_spin_moment_μB_per_formula_unit": 0.93}, "without_it_on_the_same_k_points": {"sizes_of_spin_moments_μB": {"Np": {"from": 0.01, "to": 0.88}}, "net_spin_moment_μB_per_formula_unit": 1.0}}, "ground_state": {"method": "r²SCAN", "program": "dft", "energy_above_hull_meV_per_atom": 55}, "notes_on_the_results": {"notes": ["By their coarse meshes of k-points, the list's energies can be several meV off.", "The crystal's relaxation began in space group R-3m with 18 atoms in the primitive cell, and didn't keep that symmetry.", "The magnetic order is undecided, since the orders that were compared may have ended in different structures or states. The values are for the one that ends lowest.", "This is the lowest state found from seven collinear starts. The list's distances and energies, per magnetic atom, are from rougher runs with fewer k-points, on the structure relaxed from parallel spins. With the two compared states relaxed and with the full k-points, the best other state lies 15.5 meV per magnetic atom higher. The list leaves out further states, from −0.1 up. In the list, the states at −13.5, −13.4, −8.5 and 0 are metals. The atoms that count as magnetic here are 1/3 of the Np.", "The spins lie far apart for so large a coupling. So the final difference probably comes from a distortion or a state that only one of the orders reached."]}}